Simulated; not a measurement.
{"step": "Al(CH3)(Cp)* → Al(Cp)* + CH3*", "abbreviations": {"Cp": "cyclopentadienyl, C5H5"}, "face": "RhAl(110)", "about": "Part of a network of reactions for the thermal atomic layer deposition of RhAl on itself. The slab was cut from the crystal at rev-vdW-DF2's lattice (a = 2.990 Å), and is 6.4 Å thick, with its lowest 50% of atoms held and Al and Rh outermost. In rev-vdW-DF2 it had the lowest surface energy of 8 endings of 5 low-index faces that aren't polar, each in its smallest cell, at chemical potentials midway between those of the film's equilibria with its two neighbouring solids. In rev-vdW-DF2's tests of this slab with Cl, CO and an adatom, a finer k-mesh than the energies' moved an energy of adsorption by up to 0.04 eV (2.3%), a wider cell (where the site was the same) by 0.009 eV (0.5%), and more held layers by 0.06 eV (3.7%), where the percentages are of those energies' mean size.", "method": "Plane-wave PAW DFT in our DFT code. rev-vdW-DF2 made the structures and vibrations, from starts that learned potentials proposed, and r²SCAN+rVV10, optB88-vdW and RPBE are single points on those structures. optB88-vdW is close kin to rev-vdW-DF2, so their agreement shows little, and RPBE has no dispersion, so it binds large fragments too weakly. A star marks what is adsorbed. Each fragment is alone in its cell on a clean face, where a film that grows is crowded and rough. Energies are electronic, with no zero-point energy unless they say so. The slab is Al32Rh32, with its lowest 32 atoms held, in a cell of 1.01 nm² by 25 Å, with a dipole correction. Its k-mesh is 2×2 shifted for structures and 3×3 for energies, which are extrapolated from a Gaussian smearing of 0.2 eV. Each energy had a search for lower electronic states. rev-vdW-DF2's also tested for a magnet, and the other methods have spin only where it found one. Wavenumbers are with the slab held still, so by the reduced mass the stretch of a bond to one of its atoms is too low, by up to about half where that atom is much the lighter. Reactants and products are each at their lowest found, and apart, from runs that aren't among those timed here. Atoms count as bonded within 1.22 times the sum of their covalent radii plus 0.1 Å, and hollows of different stacking aren't told apart.", "search": "The learned potential PET-MAD began 18 scans and 40 guesses with the bonds half made, and refined the lowest, which it also tried at 24 other places. Another learned potential climbed from 32 copies of the lowest tops. DFT tried 3 of the lowest paths, and a lower one may exist. Moves between sites and conformers are taken to be faster than the step. One calculator jumped between all these structures, which is the likely cause of any warning on its trajectory's energy.", "known_errors": ["Against 15 barriers of small molecules on Ru, Rh, Ir and NiAl, derived from measurements (three are those of functionals that match molecular beams, one of them RPBE), the mean absolute error was 0.41 eV (46% of the mean size) in rev-vdW-DF2, 0.50 (55%) in r²SCAN+rVV10, 0.35 (39%) in optB88-vdW and 0.16 (18%) in RPBE. On average rev-vdW-DF2 put the 7 from the gas 0.56 eV (77%) too low, the 5 splittings on the surface 0.29 eV (31%) too low and the 3 recombinations 0.28 eV (22%) too high. In rev-vdW-DF2, 29 differences between them of over 0.2 eV (0.87 on average) were 58% off, and 86% had the right sign. So rev-vdW-DF2 missed our pass mark (0.2 eV and 25%, with differences under 50% off and 85% right in sign). RPBE met it. Trends between faces are barely tested. No measured case had a halogen, a precursor or a large ligand, or was on Mo or a silicide.", "In all 26 whole reactions that were checked against tabulated enthalpies (of metal halides, carbonyls and RuO₄), all four methods put the way from the gaseous precursor to the film too far uphill, by a mean 1.6 to 1.9 eV a molecule (47% to 57% of the mean size). Their spread doesn't show this error, and how it's shared among the steps is unknown.", "A random 162 steps were searched again on PET-MAD alone, about three times as hard and from another seed. In rev-vdW-DF2 its top was over 0.1 eV lower (about 14% of a typical barrier) in 24, and that much higher in 11. Only 10 of the lower ones were converged saddles that lead to the products, and those were at most 0.5 eV lower.", "As a test of the program alone, VASP made r²SCAN+rVV10 single points on the same structures for 1099 steps of smaller fragments without spin. Its barriers differed from our DFT code's by a mean 0.004 eV (0.6% of their mean size), and by at most 0.03."], "outcome": "The top is a saddle that was converged on DFT's forces, with a negative curvature along its mode. DFT relaxations from its two sides gave the structures before and after it. Those could stop at 0.05 eV/Å, so either may be a shelf and no true minimum.", "top_above_the_reactants_eV": {"rev-vdW-DF2": 1.19, "r²SCAN+rVV10": 1.34, "optB88-vdW": 0.99, "RPBE": 0.77, "range": "0.57 eV, 53% of their mean size (0.35 eV without RPBE)"}, "reaction_energy_eV": {"rev-vdW-DF2": 0.25, "r²SCAN+rVV10": 0.21, "optB88-vdW": 0.16, "RPBE": -0.23, "range": "0.48 eV, 226% of their mean size (0.09 eV without RPBE)", "signs": "differ, but only by RPBE's"}, "rates": {"about": "By transition-state theory, at kT/h over the highest in free energy of the top and the two sides, with no tunnelling, diffusion or count of equivalent paths. Where two fragments meet, a constant is per site, and is to be multiplied by both coverages. The adsorbate's atoms vibrate harmonically on a rigid slab, with imaginary modes and those under 50 cm⁻¹ raised to that, which understates the entropy of what is loosely bound.", "°C": [200, 300, 400], "forward": {"rev-vdW-DF2_zero_point_change_to_the_top_eV": 0.0, "rev-vdW-DF2_prefactor_over_the_top_at_300_°C_per_s": "6.4e+13", "log10_rate_constant_per_s": {"rev-vdW-DF2": [1.0, 3.3, 4.9], "r²SCAN+rVV10": [-0.6, 2.0, 3.8], "optB88-vdW": [3.2, 5.1, 6.4], "RPBE": [5.6, 7.0, 8.1], "range": [6.2, 5.0, 4.3], "range_without_RPBE": [3.8, 3.1, 2.6]}}, "backward": {"rev-vdW-DF2_zero_point_change_to_the_top_eV": -0.02, "rev-vdW-DF2_prefactor_over_the_top_at_300_°C_per_s": "6.8e+12", "log10_rate_constant_per_s": {"rev-vdW-DF2": [2.9, 4.7, 5.9], "r²SCAN+rVV10": [1.0, 3.1, 4.6], "optB88-vdW": [4.2, 5.8, 6.8], "RPBE": [2.4, 4.3, 5.6], "range": [3.2, 2.7, 2.2], "range_without_RPBE": [3.2, 2.7, 2.2]}}}, "in_rev-vdW-DF2": {"apart": {"Al(CH3)(Cp)*": "Al to 2 Al and 2 Rh; C to 1 Rh (×4); C to 1 Al", "Al(Cp)*": "Al to 2 Al and 2 Rh", "CH3*": "C to 1 Al and 2 Rh"}, "along_the_path": {"before": {"eV_against_the_top_on_the_structures_mesh": -0.71, "parting_Al1–C2_Å": 1.97, "bonded": "Al to 2 Al and 2 Rh; C to 1 Rh"}, "top": {"eV_against_the_top_on_the_structures_mesh": 0.0, "parting_Al1–C2_Å": 2.45, "bonded": "Al to 2 Al and 2 Rh; C to 1 Al"}, "after": {"eV_against_the_top_on_the_structures_mesh": -0.72, "parting_Al1–C2_Å": 3.75, "bonded": "Al to 2 Al and 2 Rh; C to 1 Al and 2 Rh"}}, "at_the_top": {"bonds_to_the_slab_Å": {"Al1–Rh(s)": [2.5, 2.52], "Al1–Al(s)": [2.65, 3.0], "C2–Al(s)": [2.15]}, "own_bonds_Å": {"Al1–C2": 2.45, "C6–C8": 1.41, "C8–C10": 1.41, "Al1–C12": 2.18, "C10–C12": 1.42, "Al1–C14": 2.16, "C6–C14": 1.42, "C12–C14": 1.45}, "bader_charge_e": 0.31, "bader_charges_e": {"Al1": 1.8, "C2": -0.78, "C6": -0.1, "C8": -0.1, "C10": -0.1, "C12": -0.34, "C14": -0.34}, "work_function_eV": {"clean": 5.05, "with_it": 4.44}, "d_band_centre_of_the_bonded_atoms_when_clean_eV": -1.61, "largest_move_of_a_slab_atom_Å": 0.27, "wavenumbers_cm-1": "149i 38 61 72 102 115 133 166 187 203 225 356 452 491 574 603 610 756 766 797 825 833 854 890 987 1004 1051 1056 1113 1163 1242 1332 1345 1365 1388 1421 1428 2872 2925 2994 3112 3120 3131 3133 3145", "structure_Å": "Al1 0.00 0.00 1.90; C2 2.03 -1.29 2.37; H3 2.08 -0.43 3.07; H4 3.10 -1.56 2.24; H5 1.56 -2.15 2.88; C6 -1.99 -0.31 3.53; H7 -2.65 -1.16 3.44; C8 -2.30 1.03 3.20; H9 -3.25 1.39 2.81; C10 -1.14 1.82 3.39; H11 -1.05 2.88 3.18; C12 -0.09 0.97 3.84; H13 0.89 1.30 4.19; C14 -0.63 -0.37 3.94; H15 -0.12 -1.23 4.36; Al(s) 1.71 -1.19 0.25; Al(s) -1.86 1.35 -0.03; Rh(s) 0.74 1.30 -0.14; Rh(s) -0.94 -1.09 -0.14"}}, "doubts": ["Some of these results are doubtful; see the notes after them."], "notes_on_the_results": {"doubts": ["Al(CH3)(Cp)* has a ring that lies on the slab, and holds its Al by only one carbon, so it's well on the way to splitting."]}, "run_times": ["a search for a fragment's poses with the learned potential PET-MAD (79 atoms): 537 s on 16 vCPUs (AMD EPYC).", "a search for a step's saddles with the learned potential PET-MAD (79 atoms): 892 s on 16 vCPUs (AMD EPYC).", "rev-vdW-DF2 search for a saddle and its ends in our DFT code, with the learned potential PET-MAD choosing the steps (79 atoms): 2,583 s on 16 vCPUs (Intel Xeon).", "rev-vdW-DF2 relaxation of a slab in our DFT code (64 atoms): 21 s on 16 vCPUs (AMD EPYC).", "rev-vdW-DF2 single point on a slab in our DFT code, with a search for lower electronic states, 3 runs (64 to 79 atoms): 12 to 161 s each on 16 vCPUs (AMD EPYC).", "r²SCAN+rVV10 single point on a slab in our DFT code, with a search for lower electronic states, 2 runs (64 to 79 atoms): 72 to 96 s each on 16 vCPUs (AMD EPYC).", "optB88-vdW single point on a slab in our DFT code, with a search for lower electronic states, 2 runs (64 to 79 atoms): 21 to 126 s each on 16 vCPUs (AMD EPYC, Intel Xeon).", "RPBE single point on a slab in our DFT code, with a search for lower electronic states, 2 runs (64 to 79 atoms): 18 to 82 s each on 16 vCPUs (AMD EPYC, Intel Xeon).", "searches for saddles and their ends with a learned potential, and not DFT (79 atoms): 9 s on one shared H100.", "rev-vdW-DF2 force constants of an adsorbate by finite differences in our DFT code, 3 runs (79 atoms): 367 to 455 s each on 16 vCPUs (AMD EPYC, Intel Xeon)."]}